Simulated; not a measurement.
{"material": "amorphous SiO₂/largely crystalline HfO₂ with an oxide layer of 50% Ca and 50% Pr", "family": "dipole layers between amorphous silica and largely crystalline hafnia", "design": {"dopant": "Pr", "codopant": "Ca", "share": 50}, "added_cations_1e14_per_cm2": {"Ca": 3.63, "Pr": 3.63}, "method": "Learned potentials made this structure. NEP89 quenched the two films, and PET-MAD relaxed them, and then, with every mass set to 25 u, melted the middle of the stack at 5000 K, held it at 3200 K for 4.5 ps, cooled it to 1400 K in 9 ps and then to 100 K, and relaxed it. r²SCAN in our DFT code at 500 eV (PAW, Γ point, dipole correction) then relaxed it for up to 12 steps, towards 0.12 eV/Å. Atoms tagged 0 stayed where the potentials put them, and those tagged 2 moved as one body. The undoped stacks' and crystalline oxides' values were calculated beforehand in our DFT code, with the same PAW files. A threshold shift is the vacuum step of a blank, which is the same stack with a layer of HfO₂, less this stack's. The learned potential is poor for open 4f shells, so it melted La in place of Pr, and only the DFT relaxation tells the two apart. There Pr is trivalent, with its 4f electrons held in the core, so their levels are left out of the gap.", "check_against_measurements": "This method missed its check: for six elements, differences between mean shifts were 0.32 V off, where 0.25 was allowed and predicting no change gives 0.44. That supports a large change's direction, and not its size. The other quantities are unchecked. No measured shift was compared for Ca. No measured shift was compared for Pr.", "limits": "There is no silicon channel, gate metal or fixed charge, and the layer was put at the interface by hand. The potentials have no explicit long-range electrostatics. PET-MAD's energies favour large dipoles more than r²SCAN's do, so it probably exaggerates differences between layers. The slab's free faces can set its gap. The melt's height is fixed by an assumed volume for each oxide, which the added thickness mostly repeats.", "note": "This is one small glass. Its step scatters from glass to glass by 0.6 to 1.2 V, depending on the layer, so only the mean of many is a prediction. A state's shares are as our DFT code divides it among the atoms, and another division would give other shares.", "caution": "Some of these results are doubtful; see the notes after them.", "zero_of_the_shifts": "The blank only adds HfO₂ to HfO₂, which should shift nothing, yet its vacuum step lies 0.26 ± 0.05 V from that of the stack with no layer, for an unknown cause. So the zero of these shifts is unsure by about that much, and those from the blank were mostly more negative than the measured ones.", "threshold_shift_of_all_cells_V": {"mean": -0.807, "standard_error": 0.086, "cells": 125, "mean_from_the_stack_with_no_layer": -0.549}, "r2SCAN": {"vacuum_step_hafnia_less_silica_eV": -0.108, "slab_gap_eV": 4.151, "highest_filled_state_shares": {"Si": 0.0, "O": 0.95, "Hf": 0.05, "Pr": 0.0, "Ca": 0.0}, "lowest_empty_state_shares": {"Si": 0.0, "O": 0.39, "Hf": 0.59, "Pr": 0.02, "Ca": 0.0}, "threshold_shift_V": -2.034, "largest_force_left_eV_per_angstrom": 0.104, "dopants": {"Ca": {"effective_coordination_number": 4.89, "oxygen_bond_angstrom": 2.328, "share_of_its_oxygens_on_Si": 0.59, "share_of_its_oxygens_on_Hf": 0.47}, "Pr": {"effective_coordination_number": 5.2, "oxygen_bond_angstrom": 2.399, "share_of_its_oxygens_on_Si": 0.39, "share_of_its_oxygens_on_Hf": 0.56}}, "Si_O_Si_bridges": 41, "oxygens_on_one_Si": 14, "O_O_bonds": 0}, "structure_from_the_learned_potentials": {"cell_angstrom": [10.5, 10.5, 29.0], "elements": "Si Si O O O Si O Si Si O O Si O O Si O O O O O O Si O O Si Si Si Si O O O Si O O O O Si O Si O O O O O Si O O O Si O O Si O Si O O Si O O O Si O Si O O O O O Si O Si O Hf O Hf O O O O O O O O O Hf Hf Hf Hf O O O O O O O Hf Hf Hf O O O O O Hf Hf O O O O Hf O Hf O O O Hf O Hf Hf O Hf O O Hf O O O O Hf Hf Hf O Hf O O O O O Hf O Hf O O O O Pr O Ca O O Pr Ca Ca O Pr O O Ca Pr O O O", "tags": "110100111011100001001011010000100110001000000011011111000101111100111011111111111121212121222112112221222221222212122122121212212121112121111222111111111111111111", "positions_angstrom": [[9.365, 2.261, 14.234], [5.596, 7.424, 9.409], [6.332, 1.3, 5.117], [2.511, 6.078, 12.263], [5.314, 8.679, 8.324], [4.929, 1.329, 5.97], [5.258, 9.674, 12.911], [8.243, 2.766, 10.041], [0.7, 2.6, 10.436], [9.841, 3.925, 6.844], [9.516, 10.064, 11.128], [9.541, 10.122, 12.846], [9.298, 8.605, 15.924], [1.359, 10.039, 5.363], [8.41, 9.022, 7.311], [3.289, 8.158, 5.544], [5.456, 6.79, 6.34], [7.009, 2.92, 11.061], [3.045, 9.826, 7.556], [9.927, 9.384, 6.882], [4.418, 6.404, 9.886], [8.284, 3.799, 7.305], [0.0, 5.907, 11.626], [5.898, 1.788, 13.236], [10.483, 0.13, 6.009], [8.25, 10.296, 10.104], [7.74, 1.018, 5.891], [6.879, 6.454, 7.035], [4.402, 2.863, 6.051], [0.426, 1.409, 6.879], [1.539, 1.222, 10.555], [3.821, 6.833, 6.323], [3.861, 0.31, 5.28], [0.018, 3.393, 14.445], [7.924, 2.514, 18.097], [8.003, 7.577, 6.706], [0.567, 2.962, 7.27], [3.082, 6.84, 7.801], [2.854, 0.251, 10.854], [7.867, 2.301, 6.878], [8.279, 9.181, 8.903], [9.19, 0.723, 5.137], [6.716, 6.516, 8.654], [3.444, 5.372, 5.696], [4.472, 10.071, 8.33], [1.948, 3.514, 6.696], [10.133, 1.12, 13.259], [4.066, 0.21, 9.758], [2.856, 9.693, 5.926], [0.086, 6.158, 15.316], [6.172, 4.471, 13.048], [3.297, 5.748, 8.955], [5.936, 7.959, 10.856], [6.754, 3.051, 12.659], [8.104, 3.951, 8.897], [0.556, 2.949, 8.888], [3.469, 4.04, 6.646], [7.103, 7.836, 13.045], [7.447, 10.14, 6.673], [8.205, 1.254, 9.414], [4.124, 7.589, 16.279], [3.546, 1.086, 12.121], [1.474, 5.288, 11.354], [7.022, 10.137, 11.124], [3.98, 4.497, 8.151], [5.157, 0.792, 7.504], [1.914, 5.552, 9.762], [7.974, 6.549, 15.286], [4.707, 0.671, 13.207], [7.414, 4.981, 6.61], [6.426, 8.917, 12.049], [9.637, 2.759, 10.9], [7.473, 6.496, 19.629], [10.456, 8.826, 13.066], [0.504, 9.519, 19.578], [5.928, 8.074, 20.082], [6.512, 0.28, 18.96], [9.315, 2.841, 20.272], [7.718, 7.838, 18.136], [0.402, 8.044, 18.182], [7.124, 10.054, 16.435], [9.474, 0.203, 19.208], [2.446, 9.608, 23.875], [2.428, 2.11, 16.388], [2.444, 2.924, 22.349], [4.427, 3.87, 19.739], [5.944, 8.173, 22.355], [9.266, 6.795, 16.894], [4.194, 6.769, 21.869], [6.037, 2.847, 20.25], [9.446, 9.604, 23.88], [7.694, 9.291, 22.062], [2.444, 1.548, 23.822], [0.493, 2.994, 17.914], [3.922, 0.755, 14.6], [4.196, 0.258, 23.446], [2.81, 0.116, 16.227], [9.356, 3.961, 18.629], [2.445, 6.798, 23.824], [0.695, 9.291, 22.059], [0.697, 6.77, 21.868], [5.614, 7.99, 15.77], [0.694, 4.041, 22.056], [5.944, 2.925, 22.349], [7.696, 0.257, 23.448], [2.442, 4.356, 23.876], [7.693, 6.771, 21.868], [0.182, 5.518, 17.898], [4.193, 1.52, 21.865], [7.695, 5.508, 23.448], [0.697, 1.519, 21.863], [9.445, 2.924, 22.349], [9.718, 8.086, 20.308], [5.946, 4.352, 23.878], [8.156, 10.036, 13.648], [4.194, 5.508, 23.45], [7.696, 1.52, 21.865], [6.071, 9.155, 17.977], [0.695, 5.507, 23.447], [9.445, 6.795, 23.822], [2.169, 2.138, 18.429], [4.195, 4.042, 22.061], [2.241, 8.146, 20.199], [9.445, 8.174, 22.353], [4.318, 7.833, 17.907], [4.198, 9.294, 22.058], [9.445, 1.544, 23.818], [4.138, 2.985, 18.041], [2.446, 8.174, 22.352], [7.892, 1.413, 19.794], [0.696, 0.258, 23.445], [4.603, 10.478, 17.254], [4.031, 7.087, 19.76], [1.82, 0.172, 18.363], [5.944, 9.602, 23.883], [2.715, 5.617, 19.465], [9.445, 4.354, 23.876], [2.625, 2.951, 20.21], [7.486, 8.564, 14.987], [8.581, 1.778, 15.516], [0.641, 6.525, 19.667], [5.946, 1.542, 23.816], [7.695, 4.042, 22.059], [5.942, 6.793, 23.824], [2.372, 9.3, 11.173], [6.13, 1.698, 16.792], [8.025, 5.359, 17.909], [0.621, 8.145, 11.064], [0.99, 10.463, 15.505], [8.26, 3.09, 13.318], [1.726, 4.519, 16.075], [9.563, 0.224, 16.758], [0.89, 8.322, 14.975], [3.637, 6.106, 15.903], [9.124, 5.492, 13.61], [3.011, 8.602, 15.702], [1.491, 3.629, 11.44], [1.953, 2.121, 13.732], [4.3, 5.646, 13.596], [3.007, 4.0, 14.237], [5.551, 5.596, 19.552], [9.351, 5.537, 20.045]]}, "structure_after_r2SCAN": {"cell_angstrom": [10.5, 10.5, 29.0], "elements": "Si Si O O O Si O Si Si O O Si O O Si O O O O O O Si O O Si Si Si Si O O O Si O O O O Si O Si O O O O O Si O O O Si O O Si O Si O O Si O O O Si O Si O O O O O Si O Si O Hf O Hf O O O O O O O O O Hf Hf Hf Hf O O O O O O O Hf Hf Hf O O O O O Hf Hf O O O O Hf O Hf O O O Hf O Hf Hf O Hf O O Hf O O O O Hf Hf Hf O Hf O O O O O Hf O Hf O O O O Pr O Ca O O Pr Ca Ca O Pr O O Ca Pr O O O", "tags": "110100111011100001001011010000100110001000000011011111000101111100111011111111111121212121222112112221222221222212122122121212212121112121111222111111111111111111", "positions_angstrom": [[9.5, 2.281, 14.234], [5.621, 7.437, 9.426], [6.332, 1.3, 5.117], [2.545, 6.102, 12.249], [5.314, 8.679, 8.324], [4.929, 1.329, 5.97], [5.384, 9.634, 12.908], [8.298, 2.766, 10.037], [0.755, 2.597, 10.44], [9.841, 3.925, 6.844], [9.6, 10.11, 11.09], [9.674, 10.181, 12.805], [9.647, 8.666, 15.857], [1.359, 10.039, 5.363], [8.41, 9.022, 7.311], [3.289, 8.158, 5.544], [5.456, 6.79, 6.34], [7.088, 2.95, 11.07], [3.045, 9.826, 7.556], [9.927, 9.384, 6.882], [4.432, 6.424, 9.884], [8.284, 3.799, 7.305], [0.041, 5.919, 11.632], [6.042, 1.755, 13.172], [10.483, 0.13, 6.009], [8.308, 10.31, 10.094], [7.74, 1.018, 5.891], [6.879, 6.454, 7.035], [4.402, 2.863, 6.051], [0.426, 1.409, 6.879], [1.632, 1.242, 10.55], [3.821, 6.833, 6.323], [3.861, 0.31, 5.28], [0.134, 3.422, 14.506], [8.371, 2.59, 18.109], [8.003, 7.577, 6.706], [0.567, 2.962, 7.27], [3.082, 6.84, 7.801], [2.921, 0.254, 10.887], [7.867, 2.301, 6.878], [8.279, 9.181, 8.903], [9.19, 0.723, 5.137], [6.716, 6.516, 8.654], [3.444, 5.372, 5.696], [4.472, 10.071, 8.33], [1.948, 3.514, 6.696], [10.279, 1.169, 13.244], [4.109, 0.214, 9.762], [2.856, 9.693, 5.926], [0.424, 6.21, 15.281], [6.254, 4.457, 13.08], [3.314, 5.759, 8.958], [6.017, 7.934, 10.871], [6.867, 3.061, 12.671], [8.104, 3.951, 8.897], [0.556, 2.949, 8.888], [3.469, 4.04, 6.646], [7.323, 7.848, 13.009], [7.447, 10.14, 6.673], [8.243, 1.262, 9.39], [4.452, 7.583, 16.27], [3.627, 1.024, 12.183], [1.514, 5.303, 11.346], [7.093, 10.127, 11.112], [3.98, 4.497, 8.151], [5.157, 0.792, 7.504], [1.928, 5.583, 9.753], [8.289, 6.602, 15.33], [4.859, 0.638, 13.21], [7.414, 4.981, 6.61], [6.557, 8.892, 12.051], [9.687, 2.736, 10.898], [7.914, 6.565, 19.646], [10.617, 8.91, 13.03], [0.926, 9.59, 19.6], [6.355, 8.138, 20.076], [6.955, 0.359, 18.921], [9.764, 2.898, 20.278], [8.142, 7.909, 18.143], [0.817, 8.161, 18.178], [7.453, 10.018, 16.44], [9.895, 0.265, 19.207], [2.911, 9.662, 23.886], [2.814, 2.149, 16.419], [2.909, 2.977, 22.361], [4.905, 3.897, 19.748], [6.408, 8.226, 22.366], [9.642, 6.892, 16.887], [4.659, 6.823, 21.88], [6.51, 2.883, 20.256], [9.911, 9.658, 23.891], [8.159, 9.345, 22.074], [2.908, 1.601, 23.833], [0.966, 3.137, 17.955], [4.183, 0.721, 14.648], [4.661, 0.312, 23.458], [3.154, 0.109, 16.33], [9.784, 4.037, 18.659], [2.91, 6.852, 23.836], [1.16, 9.345, 22.071], [1.162, 6.824, 21.88], [5.89, 7.994, 15.658], [1.159, 4.095, 22.068], [6.409, 2.978, 22.361], [8.161, 0.311, 23.459], [2.907, 4.41, 23.887], [8.158, 6.825, 21.88], [0.576, 5.638, 17.886], [4.658, 1.574, 21.877], [8.16, 5.561, 23.46], [1.162, 1.573, 21.875], [9.91, 2.977, 22.36], [10.163, 8.148, 20.319], [6.411, 4.406, 23.89], [8.298, 10.088, 13.612], [4.659, 5.561, 23.462], [8.161, 1.573, 21.876], [6.45, 9.19, 18.027], [1.16, 5.561, 23.458], [9.91, 6.848, 23.834], [2.619, 2.216, 18.444], [4.66, 4.096, 22.073], [2.694, 8.205, 20.2], [9.91, 8.227, 22.365], [4.751, 7.772, 17.887], [4.663, 9.348, 22.069], [9.91, 1.597, 23.829], [4.623, 3.008, 18.047], [2.911, 8.228, 22.364], [8.325, 1.491, 19.806], [1.16, 0.312, 23.457], [4.955, 10.464, 17.317], [4.458, 7.109, 19.774], [2.222, 0.258, 18.382], [6.409, 9.655, 23.895], [3.131, 5.67, 19.466], [9.91, 4.408, 23.888], [3.104, 3.006, 20.218], [7.764, 8.577, 14.966], [8.766, 1.742, 15.524], [1.082, 6.603, 19.659], [6.411, 1.596, 23.828], [8.16, 4.096, 22.071], [6.407, 6.847, 23.836], [2.431, 9.296, 11.165], [6.548, 1.7, 16.857], [8.437, 5.437, 17.954], [0.682, 8.135, 11.051], [1.355, 10.56, 15.457], [8.375, 3.113, 13.345], [1.988, 4.558, 16.089], [9.898, 0.222, 16.767], [1.212, 8.397, 14.862], [3.918, 6.112, 15.857], [9.383, 5.45, 13.68], [3.28, 8.602, 15.812], [1.533, 3.659, 11.402], [2.112, 1.972, 13.963], [4.368, 5.61, 13.553], [3.099, 3.958, 14.171], [6.0, 5.64, 19.605], [9.807, 5.6, 20.071]]}, "notes_on_the_results": {"known_limit": "Where our DFT code holds a lanthanide's 4f shell in the core, it uses pslibrary's PAW files with an added f projector. That projector was set by agreement with VASP, so a repeat in VASP isn't wholly independent. "}, "run_times": ["melt and quench of 2 cells with the learned potential PET-MAD, 64 runs (162 atoms): 2,072 to 5,404 s each on 4 vCPUs (AMD EPYC, Intel Xeon).", "r²SCAN relaxation in our DFT code, 126 runs (162 atoms): 146 to 1,388 s each on 16 vCPUs (AMD EPYC, Intel Xeon).", "HSE06 single point in our DFT code, 4 runs (162 atoms): 453 to 1,267 s each on 16 vCPUs (AMD EPYC, Intel Xeon)."]}